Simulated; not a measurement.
{"material": "P4/mmm NbRu(110) on Fd-3m YNi₂(111)", "family": "joints between two conductors", "design": {"substrate": "YNi2", "film": "NbRu", "fit": 1}, "method": "One abrupt interface between two stoichiometric slabs in vacuum, at 0 K, with the film strained to the substrate. Indices are on the axes of each space group's standard setting. Each crystal was relaxed beforehand in r²SCAN+rVV10 in VASP. The learned potential PET-MAD ranked its faces and endings, and with D3 chose the arrangement, and but for magnetic metals and some other magnets set the film's thinning and inner displacements and each slab's far face, which DFT holds as they are. r²SCAN+rVV10 in our DFT code (PAW, 480 eV, dipole correction) relaxed up to 6 Å on each side of the interface, and the same atoms of each slab alone, for up to three pairs of endings. The values are those of the pair with the highest work of separation less the cost of its two cuts, which is the potential's less what the bare slabs gain in DFT.", "check_against_measurements": {"summary": "The works were compared with published values for 30 pairs. The 6 pairs of solid elements, whose values rest on estimated surface energies, were 0.27 J/m² off (root mean square), but the 24 of a metal on a carbide, nitride or boride, mostly measured as liquid drops and then raised by 28% (the median by which the solid metals' calculated surface energies exceed their liquids' measured surface tensions), were 1.3 J/m² too high on average, and their differences hardly beat predicting none (1.15 against 1.26 J/m²). The work functions of 41 faces, nearly all of elements, were 0.31 eV off, and 0.11 eV too low on average. Works between other compounds, and the distance, are unchecked. About a fifth of the library was added after this comparison: most of its magnets, ordered alloys and semimetals, every crystal of over 24 atoms, and those with Pr, Nd or a noble gas.", "properties": {"work of separation": {"bar": "missed, with an error in a change of 1.18 J/m², against a bar of 0.45 and 1.44 for predicting no change", "least_change_taken_as_resolved": "1.45 J/m²"}, "contact potential": {"bar": "missed, with an error in a change of 0.41 eV, against a bar of 0.30 and 0.82 for predicting no change", "least_change_taken_as_resolved": "0.45 eV"}}}, "warnings": ["Nothing tests how far the two crystals would react in time, or whether this interface could be grown. Other faces, endings or oxygen contents can give very different values."], "substrate": {"formula": "YNi2", "space_group": "Fd-3m", "lattice_lengths_A": [7.101, 7.101, 7.101], "face": "(111)", "cells_in_the_ending": 1, "outer_planes_before_relaxing": "Ni, Y at 0.5 Å, Ni₃ at 2.0 Å", "on_the_relaxed_bare_face": "each element's outermost atom lies at a depth of 0.0 Å for Ni and 0.1 Å for Y", "bare_work_function_eV": 3.71}, "film": {"formula": "NbRu", "space_group": "P4/mmm", "lattice_lengths_A": [3.039, 3.039, 3.399], "face": "(110)", "cells_in_the_ending": 1, "outer_planes_before_relaxing": "NbRu, NbRu at 2.1 Å", "on_the_relaxed_bare_face": "each element's outermost atom lies at a depth of 0.0 Å for Nb and 0.3 Å for Ru", "note": "The lattice lengths are the unstrained crystal's, and the bare levels the strained film's.", "bare_work_function_eV": 4.53}, "fit": "6 cells of NbRu(110) on 4 of YNi₂(111), with [1-10] along [1-21], in 87.3 Å² and 144 atoms; the film is strained by +1.2% and −1.5% in the plane and +0.6% along its normal", "values": {"work_of_separation_J_per_m2": 3.62, "shortest_distance_across_A": 2.36, "contact_potential_eV": 0.82}, "standard_errors": {}, "definitions": {"work_of_separation_J_per_m2": "The energy to part the interface into two relaxed slabs, with the film still strained.", "shortest_distance_across_A": "The shortest distance between an atom of the substrate and one of the film.", "contact_potential_eV": "The film's work function less the substrate's, on the bare faces that join."}, "search": ["the learned potential PET-MAD, with D3's dispersion, relaxed 30 placings of 3 pairs of endings, and has a work of separation of 3.95 J/m² for this one", "YNi₂ ends, before relaxing and in one cell of its face, in Ni, Y at 0.5 Å, Ni₃ at 2.0 Å", "NbRu ends, before relaxing and in one cell of its face, in NbRu, NbRu at 2.1 Å"], "other_endings": ["in the same DFT with YNi₂ ending in Y, Ni at 0.5 Å, Y at 1.0 Å, Ni₃ at 2.6 Å, which ranks 0.27 J/m² behind: contact potential +1.26 eV and work of separation 3.36 J/m², with a bare work function of 3.27 eV for YNi₂ and Nb–Ni nearest across (its joined cell's furthest atom, of Ru, moved 0.43 Å)", "in the same DFT with YNi₂ ending in Y, Ni₃ at 1.5 Å, which ranks 1.20 J/m² behind: contact potential +1.83 eV and work of separation 2.39 J/m², with a bare work function of 2.70 eV for YNi₂ and Ru–Y nearest across (its joined cell's furthest atom, of Nb, moved 0.91 Å)"], "bonding": "shortest distance across 2.36 Å (Nb–Ni, the film's atom first); contacts within 1.17 times their covalent radii and 0.7 Å of both atoms' shortest: Nb–Ni 8.0 per nm² at 2.36–3.09 Å, Ru–Ni 5.7 per nm² at 2.60–2.95 Å, Ru–Y 6.9 per nm² at 2.67–3.20 Å, Nb–Y 2.3 per nm² at 2.99–3.32 Å", "structure": {"cell_A": [[0.0, 8.697, 0.0], [-10.042, 0.0, 0.0], [0.0, 0.0, 38.4]], "symbols": "Y Ni Ni Ni Y Ni Y Ni Ni Ni Y Ni Y Ni Ni Ni Y Ni Y Ni Ni Ni Y Ni Y Ni Ni Ni Y Ni Y Ni Ni Ni Y Ni Y Ni Ni Ni Y Ni Y Ni Ni Ni Y Ni Y Ni Ni Ni Y Ni Y Ni Ni Ni Y Ni Y Ni Ni Ni Y Ni Y Ni Ni Ni Y Ni Nb Ru Nb Ru Nb Ru Nb Ru Nb Ru Nb Ru Nb Ru Nb Ru Nb Ru Nb Ru Nb Ru Nb Ru Nb Ru Nb Ru Nb Ru Nb Ru Nb Ru Nb Ru Nb Ru Nb Ru Nb Ru Nb Ru Nb Ru Nb Ru Nb Ru Nb Ru Nb Ru Nb Ru Nb Ru Nb Ru Nb Ru Nb Ru Nb Ru Nb Ru Nb Ru Nb Ru", "substrate_atoms": 72, "positions_from_the_learned_potential_A": [[-5.01, 2.9, 6.92], [-1.26, 0.72, 8.44], [-3.77, 0.72, 8.44], [-2.51, 2.9, 8.44], [-5.02, 2.9, 9.96], [-2.51, 1.45, 10.46], [-5.02, 8.69, 10.97], [-3.77, 2.17, 12.49], [-6.28, 2.17, 12.49], [-2.51, -0.0, 12.49], [-5.03, 8.68, 14.07], [-5.02, 2.89, 14.52], [-2.52, 1.44, 15.05], [-6.29, 3.62, 16.55], [-3.75, 3.57, 16.56], [-5.02, 1.4, 16.54], [-2.63, 1.41, 18.17], [-7.74, 4.37, 18.47], [-7.52, 7.25, 6.92], [-3.77, 5.07, 8.44], [-6.28, 5.07, 8.44], [-5.02, 7.24, 8.44], [-7.53, 7.25, 9.96], [-5.02, 5.8, 10.46], [-7.53, 4.35, 10.97], [-6.28, 6.52, 12.49], [-8.79, 6.52, 12.49], [-5.02, 4.35, 12.49], [-7.53, 4.34, 14.06], [-7.54, 7.25, 14.51], [-5.02, 5.79, 15.09], [-8.76, 8.03, 16.57], [-6.3, 7.91, 16.57], [-7.53, 5.82, 16.54], [-4.98, 5.56, 18.22], [-10.0, 0.35, 18.5], [-10.03, 2.9, 6.92], [-6.28, 0.72, 8.44], [-8.79, 0.72, 8.44], [-7.53, 2.9, 8.44], [-10.04, 2.9, 9.96], [-7.53, 1.45, 10.46], [-0.0, 8.69, 10.97], [-8.79, 2.17, 12.49], [-1.26, 2.17, 12.49], [-7.53, -0.0, 12.49], [-10.04, 0.0, 14.05], [-10.04, 2.92, 14.47], [-7.53, 1.44, 15.08], [-1.22, 3.6, 16.5], [-8.83, 3.61, 16.52], [-0.0, 1.51, 16.45], [-7.37, 1.51, 18.23], [-2.29, 4.24, 18.49], [-2.5, 7.25, 6.92], [-8.79, 5.07, 8.44], [-1.26, 5.07, 8.44], [-10.04, 7.24, 8.44], [-2.51, 7.25, 9.96], [-10.04, 5.8, 10.46], [-2.51, 4.35, 10.97], [-1.26, 6.52, 12.49], [-3.77, 6.52, 12.49], [-10.04, 4.35, 12.49], [-2.52, 4.35, 14.05], [-2.5, 7.25, 14.52], [-10.04, 5.8, 15.05], [-3.76, 7.9, 16.58], [-1.27, 8.03, 16.55], [-2.51, 5.78, 16.54], [-0.04, 5.98, 18.12], [-5.06, 8.49, 18.54], [-0.07, 5.58, 31.48], [-1.73, 7.75, 31.3], [-0.07, 3.4, 29.31], [-1.75, 5.57, 29.26], [-0.07, 5.58, 27.09], [-1.75, 3.4, 27.09], [-0.08, 3.4, 24.95], [-1.76, 5.57, 24.93], [-0.12, 5.53, 22.64], [-1.78, 3.42, 22.72], [-0.08, 3.3, 20.13], [-1.77, 5.65, 20.64], [-0.07, 1.23, 31.48], [-1.73, 3.4, 31.3], [-0.07, 7.75, 29.31], [-1.75, 1.22, 29.26], [-0.07, 1.23, 27.09], [-1.75, 7.75, 27.09], [-0.05, 7.75, 24.96], [-1.54, 1.23, 24.9], [-0.06, 1.27, 22.7], [-1.51, 7.76, 22.8], [-0.1, 7.8, 20.5], [-1.66, 1.24, 20.73], [-3.42, 5.58, 31.48], [-5.08, 7.75, 31.3], [-3.42, 3.4, 29.31], [-5.1, 5.57, 29.26], [-3.42, 5.58, 27.09], [-5.09, 3.4, 27.09], [-3.39, 3.23, 24.93], [-4.85, 5.6, 24.93], [-3.35, 5.77, 22.78], [-4.83, 3.4, 22.84], [-3.45, 3.42, 20.54], [-4.94, 5.63, 20.87], [-3.42, 1.23, 31.48], [-5.08, 3.4, 31.3], [-3.42, 7.75, 29.31], [-5.1, 1.22, 29.26], [-3.42, 1.23, 27.09], [-5.09, 7.75, 27.09], [-3.43, 7.95, 24.9], [-5.35, 1.23, 24.93], [-3.47, 1.04, 22.71], [-5.42, 7.83, 22.7], [-3.44, 7.8, 20.43], [-5.17, 1.35, 20.62], [-6.76, 5.58, 31.48], [-8.42, 7.75, 31.3], [-6.76, 3.4, 29.31], [-8.45, 5.57, 29.26], [-6.77, 5.58, 27.09], [-8.44, 3.4, 27.09], [-6.77, 3.59, 24.86], [-8.66, 5.57, 24.89], [-6.83, 5.46, 22.73], [-8.71, 3.41, 22.69], [-6.72, 3.59, 20.56], [-8.59, 5.63, 20.64], [-6.76, 1.23, 31.48], [-8.42, 3.4, 31.3], [-6.76, 7.75, 29.31], [-8.45, 1.22, 29.26], [-6.77, 1.23, 27.09], [-8.44, 7.75, 27.09], [-6.79, 7.58, 24.91], [-8.41, 1.24, 24.9], [-6.79, 1.38, 22.69], [-8.46, 7.76, 22.76], [-6.81, 7.63, 20.41], [-8.47, 1.25, 20.71]], "relaxed_positions_A": [[-5.01, 2.9, 6.92], [-1.26, 0.72, 8.44], [-3.77, 0.72, 8.44], [-2.51, 2.9, 8.44], [-5.02, 2.9, 9.96], [-2.51, 1.45, 10.46], [-5.02, 8.69, 10.97], [-3.77, 2.17, 12.49], [-6.28, 2.17, 12.49], [-2.51, 0.0, 12.49], [-5.03, 8.69, 14.05], [-5.02, 2.9, 14.53], [-2.51, 1.45, 15.04], [-6.27, 3.62, 16.56], [-3.75, 3.58, 16.55], [-5.02, 1.41, 16.53], [-2.62, 1.39, 18.16], [-7.7, 4.38, 18.49], [-7.52, 7.25, 6.92], [-3.77, 5.07, 8.44], [-6.28, 5.07, 8.44], [-5.02, 7.24, 8.44], [-7.53, 7.25, 9.96], [-5.02, 5.8, 10.46], [-7.53, 4.35, 10.97], [-6.28, 6.52, 12.49], [-8.79, 6.52, 12.49], [-5.02, 4.35, 12.49], [-7.52, 4.35, 14.04], [-7.54, 7.26, 14.54], [-5.02, 5.8, 15.08], [-8.76, 8.03, 16.57], [-6.29, 7.91, 16.59], [-7.53, 5.82, 16.54], [-4.95, 5.58, 18.22], [-9.99, 0.31, 18.48], [-10.03, 2.9, 6.92], [-6.28, 0.72, 8.44], [-8.79, 0.72, 8.44], [-7.53, 2.9, 8.44], [-10.04, 2.9, 9.96], [-7.53, 1.45, 10.46], [-0.0, 8.69, 10.97], [-8.79, 2.17, 12.49], [-1.26, 2.17, 12.49], [-7.53, 0.0, 12.49], [-10.03, 0.01, 14.04], [-10.04, 2.93, 14.49], [-7.52, 1.45, 15.08], [-1.21, 3.6, 16.53], [-8.82, 3.62, 16.54], [0.01, 1.52, 16.47], [-7.35, 1.52, 18.22], [-2.33, 4.25, 18.5], [-2.5, 7.25, 6.92], [-8.79, 5.07, 8.44], [-1.26, 5.07, 8.44], [-10.04, 7.24, 8.44], [-2.51, 7.25, 9.96], [-10.04, 5.8, 10.46], [-2.51, 4.35, 10.97], [-1.26, 6.52, 12.49], [-3.77, 6.52, 12.49], [-10.04, 4.35, 12.49], [-2.51, 4.35, 14.04], [-2.5, 7.26, 14.53], [-10.04, 5.81, 15.03], [-3.75, 7.9, 16.59], [-1.26, 8.02, 16.54], [-2.49, 5.78, 16.53], [-0.04, 5.95, 18.11], [-5.04, 8.5, 18.58], [-0.08, 5.53, 31.48], [-1.74, 7.7, 31.3], [-0.08, 3.35, 29.31], [-1.76, 5.53, 29.27], [-0.09, 5.53, 27.09], [-1.76, 3.36, 27.09], [-0.1, 3.37, 24.93], [-1.76, 5.54, 24.95], [-0.17, 5.53, 22.62], [-1.78, 3.41, 22.72], [-0.06, 3.32, 20.13], [-1.82, 5.66, 20.63], [-0.08, 1.18, 31.48], [-1.74, 3.35, 31.3], [-0.08, 7.7, 29.31], [-1.76, 1.18, 29.27], [-0.09, 1.18, 27.09], [-1.76, 7.7, 27.09], [-0.06, 7.71, 24.93], [-1.53, 1.2, 24.9], [-0.06, 1.25, 22.7], [-1.54, 7.75, 22.8], [-0.12, 7.77, 20.49], [-1.63, 1.24, 20.72], [-3.43, 5.53, 31.48], [-5.09, 7.7, 31.3], [-3.43, 3.35, 29.31], [-5.11, 5.53, 29.27], [-3.43, 5.53, 27.09], [-5.11, 3.36, 27.09], [-3.41, 3.2, 24.89], [-4.86, 5.56, 24.98], [-3.38, 5.78, 22.81], [-4.86, 3.44, 22.83], [-3.46, 3.41, 20.56], [-4.94, 5.66, 20.89], [-3.43, 1.18, 31.48], [-5.09, 3.35, 31.3], [-3.43, 7.7, 29.31], [-5.11, 1.18, 29.27], [-3.43, 1.18, 27.09], [-5.11, 7.7, 27.09], [-3.45, 7.93, 24.86], [-5.37, 1.2, 24.96], [-3.48, 1.05, 22.78], [-5.47, 7.84, 22.71], [-3.45, 7.84, 20.49], [-5.26, 1.39, 20.64], [-6.78, 5.53, 31.48], [-8.44, 7.7, 31.3], [-6.78, 3.35, 29.31], [-8.46, 5.53, 29.27], [-6.78, 5.53, 27.09], [-8.45, 3.36, 27.09], [-6.78, 3.55, 24.84], [-8.72, 5.53, 24.88], [-6.86, 5.45, 22.8], [-8.73, 3.4, 22.69], [-6.75, 3.58, 20.59], [-8.59, 5.63, 20.65], [-6.78, 1.18, 31.48], [-8.44, 3.35, 31.3], [-6.78, 7.7, 29.31], [-8.46, 1.18, 29.27], [-6.78, 1.18, 27.09], [-8.45, 7.7, 27.09], [-6.81, 7.54, 24.88], [-8.45, 1.2, 24.94], [-6.81, 1.38, 22.73], [-8.51, 7.75, 22.76], [-6.81, 7.67, 20.44], [-8.55, 1.25, 20.69]], "largest_force_eV_per_A": 0.073}, "run_times": ["structure search with the learned potential PET-MAD and D3 (144 atoms): 319 s on 16 vCPUs (AMD EPYC).", "r²SCAN+rVV10 relaxation of a slab in our DFT code, 7 runs (72 to 144 atoms): 59 to 1,081 s each on 16 vCPUs (Intel Xeon).", "r²SCAN+rVV10 single point of a slab in our DFT code, 3 runs (144 atoms): 313 to 480 s each on 60 vCPUs (AMD EPYC, Intel Xeon).", "r²SCAN+rVV10 single point of a slab in our DFT code, 4 runs (72 atoms): 75 to 306 s each on 16 vCPUs (Intel Xeon)."]}